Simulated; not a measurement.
{"formula": "Sb5O7I", "space_group": "P2_1/c", "property": "relaxed structure and ground state", "method": {"name": "MS2", "program": "VASP 6.6.1", "in_general": "The crystal is relaxed with density functional theory in VASP, a plane-wave PAW code, using MS2, a meta-GGA functional, with spin. DFT starts from a learned potential's guess (PET-MAD or PET-OMat) where that lies near the starting structure, and from the starting structure too where the guess goes far. A few collinear magnetic orders are tried wherever a moment survives, and the relaxation keeps the starting symmetry unless such an order lowers it. All this is at 0 K, for perfectly ordered crystals, without zero-point energy, spin–orbit coupling, a Hubbard U or long-range dispersion forces. VASP gives the energies, forces and stresses, and our own optimiser moves the atoms and the cell, with the stress corrected for the finite cutoff. In our tests, runs on one structure settled in states up to 0.17 eV per atom apart, and volumes were up to 8% too small.", "caveats": ["Spin–orbit coupling, which is left out, may narrow this gap. In our tests on 207 iodides, pooled over methods from PBE and r²SCAN to hybrids and G₀W₀, it took 0.2 eV off the gap in the median, and up to 0.5."]}, "structure": {"cell": {"a": 6.804, "b": 12.842, "c": 13.497, "beta": 121.32}, "sites": [["Sb", "4e", 0.0502, 0.2339, 0.1038], ["Sb", "4e", 0.3428, 0.2393, 0.442], ["Sb", "4e", 0.3161, 0.5542, 0.0741], ["Sb", "4e", 0.3194, 0.5475, 0.5611], ["Sb", "4e", 0.3337, 0.7458, 0.2468], ["O", "4e", 0.0017, 0.6065, 0.4903], ["O", "4e", 0.0963, 0.6763, 0.0382], ["O", "4e", 0.3483, 0.2482, 0.595], ["O", "4e", 0.3732, 0.6736, 0.4858], ["O", "4e", 0.4406, 0.6263, 0.7075], ["O", "4e", 0.4657, 0.6142, -0.0069], ["O", "4e", 0.4802, 0.1462, 0.2877], ["I", "4e", 0.0447, 0.0003, 0.7382]], "relaxed_in": "MS2", "starting_structure": "a measured one from the Crystallography Open Database", "before_relaxation": {"space_group": "P2_1/c", "cell": {"a": 6.772, "b": 12.726, "c": 13.392, "beta": 120.1}, "sites": [["Sb", "4e", 0.0404, 0.2379, 0.0939], ["Sb", "4e", 0.3243, 0.2419, 0.4316], ["Sb", "4e", 0.3278, 0.5523, 0.0819], ["Sb", "4e", 0.3326, 0.5504, 0.5758], ["Sb", "4e", 0.3494, 0.7447, 0.2619], ["O", "4e", 0.0258, 0.6164, 0.5074], ["O", "4e", 0.0916, 0.6661, 0.0389], ["O", "4e", 0.3351, 0.2486, 0.5853], ["O", "4e", 0.4076, 0.6659, 0.4989], ["O", "4e", 0.4617, 0.6346, 0.7175], ["O", "4e", 0.4736, 0.62, 0.0048], ["O", "4e", 0.4847, 0.141, 0.2787], ["I", "4e", 0.0305, 0.0048, 0.746]]}}, "values": {"volume_Å3_per_atom": 19.37, "density_g_per_cm3": 5.59, "formation_energy_eV_per_atom": -1.208, "band_gap_eV": 2.73, "least_direct_gap_eV": 2.73, "magnetic_order": "none"}, "measured": ["Measured at an unlisted temperature: a = 6.772 Å, b = 12.726 Å, c = 13.392 Å and β = 120.10° (Krämer, Acta Crystallographica B 31, 234, 1975; COD 2106366). The relaxed volume is 0.9% larger. In the measured cell, the relaxed fractional coordinates put every atom within 0.24 Å of its measured place."], "notes_on_the_results": {"notes": ["Relaxed Sb₅O₇I: space group P2_1/c, 52 atoms in the primitive cell, 19.37 Å³ per atom, 5.59 g/cm³", "Neighbours: Sb1 has 5 O (3 at 1.99 to 2.10 and 2 at 2.60 to 2.90 Å) [SbO₃ trigonal pyramid]. Sb2 has 3 O (1 at 1.97, 1 at 1.99 and 1 at 2.05 Å) [SbO₃ trigonal pyramid]. Sb3 has 3 O (1 at 2.00, 1 at 2.03 and 1 at 2.04 Å), 3 Sb (1 at 3.35, 1 at 3.41 and 1 at 3.63 Å) and 2 I at 3.61 and 3.68 Å [3 more O at 3.02 to 3.78 Å]. Sb4 has 4 O (3 at 1.98 to 2.04 and 1 at 2.76 Å) [SbO₃ trigonal pyramid]. Sb5 has 4 O (3 at 1.98 to 2.11 and 1 at 2.57 Å) [SbO₃ trigonal pyramid]. O1 has 3 Sb (1 at 1.99, 1 at 2.00 and 1 at 2.76 Å, the nearest two 114° apart). O2 and O4 have 3 Sb (2 at 1.99 to 2.04 and 1 at 2.57 to 2.60 Å, the nearest two 125 to 127° apart). O3 has 3 Sb (1 at 2.05, 1 at 2.10 and 1 at 2.11 Å). O5 and O6 have 2 Sb at 1.97 to 2.00 Å (119 to 132° apart). O7 has 4 Sb (2 at 2.02 to 2.03 and 2 at 2.90 to 2.94 Å, the nearest two 112° apart). I has 4 O at 3.56 to 3.68 Å and 6 Sb at 3.61 to 3.88 Å. The shortest Sb–Sb distance is 3.34 Å.", "Formation energy: −1.208 eV per atom, from rhombohedral Sb (space group R-3m), O₂ molecules and solid I₂ (space group Cmce).", "Magnetism: no moments survive from a start with parallel spins.", "Band gap (MS2): 2.73 eV, direct, at Γ. The valence bands are as high at a point near k = (0, 0, 0.41), to within 0.01 eV. Spin–orbit coupling, which is left out, may narrow this gap. In our tests on 207 iodides, pooled over methods from PBE and r²SCAN to hybrids and G₀W₀, it took 0.2 eV off the gap in the median, and up to 0.5. Here k is in the reciprocal axes of the conventional cell."]}, "run_times": {"this_calculation": ["The learned potential PET-MAD, first guess at the structure, which DFT may not use (52 atoms): 21 s on 4 vCPUs (AMD EPYC).", "VASP, MS2 single point (52 atoms, 6 k-points, spin-polarised, light settings): 24 min on 16 vCPUs (AMD EPYC).", "The learned potential PET-OMat, finite-difference Hessian to precondition DFT's relaxation, 2 runs (52 atoms): 20 s each on 4 vCPUs (AMD EPYC).", "VASP, MS2 relaxation (52 atoms, 6 k-points, 19 steps): 3.8 h on 16 vCPUs (AMD EPYC).", "VASP, MS2 relaxation (52 atoms, 24 k-points, 3 steps): 60 min on 32 vCPUs (AMD EPYC).", "VASP, MS2 single point with band energies (52 atoms, 12 k-points, bands at 72 k-points): 2.6 h on 16 vCPUs (AMD EPYC).", "Together these used 141 vCPU-hours."]}}